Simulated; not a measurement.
{"formula": "C6H17NO2P2", "space_group": "P-1", "property": "electric field gradients and quadrupole couplings", "method": {"name": "r²SCAN+rVV10", "program": "dft", "known_error": "In our tests on 74 crystals, 83 quadrupole couplings of various elements lay typically 10% from the measured ones, and within 25% four times in five, though small ones can be far off."}, "notes": ["The gradients are for atoms at rest. Vzz is the tensor's principal value of largest size. A coupling is the size of eQVzz/h, for the isotope's tabulated quadrupole moment Q (Stone, IAEA, INDC(NDS)-0833, 2021). A site's number counts its element's sites in the structure's order.", "Our tests had no ²H, and no ¹⁴N in a molecule. Where water or a CH₃, NH₃ or NH₄ group turns, a measured coupling is an average, and can be far smaller.", "The remaining notes are on the crystal's structure and ground state.", "In a crystal of molecules, the gap in r²SCAN+rVV10 was typically 35 to 45% narrower than by G₀W₀ in our tests."], "caution": "Some of these results are doubtful; see the notes after them.", "values": {"sites": {"C1": {"Vzz_1e21_V_per_m2": -0.34, "asymmetry": 0.09}, "C2": {"Vzz_1e21_V_per_m2": 2.23, "asymmetry": 0.17}, "C3": {"Vzz_1e21_V_per_m2": 0.48, "asymmetry": 0.48}, "C4": {"Vzz_1e21_V_per_m2": 0.35, "asymmetry": 0.75}, "C5": {"Vzz_1e21_V_per_m2": 1.95, "asymmetry": 0.3}, "C6": {"Vzz_1e21_V_per_m2": -0.4, "asymmetry": 0.96}, "H1": {"Vzz_1e21_V_per_m2": 2.6, "asymmetry": 0.06, "isotope": "2H", "quadrupole_coupling_size_MHz": 0.18, "highest_NQR_line_MHz": 0.137}, "H2": {"Vzz_1e21_V_per_m2": 2.73, "asymmetry": 0.02, "isotope": "2H", "quadrupole_coupling_size_MHz": 0.189, "highest_NQR_line_MHz": 0.142}, "H3": {"Vzz_1e21_V_per_m2": 2.7, "asymmetry": 0.01, "isotope": "2H", "quadrupole_coupling_size_MHz": 0.187, "highest_NQR_line_MHz": 0.141}, "H4": {"Vzz_1e21_V_per_m2": 2.78, "asymmetry": 0.01, "isotope": "2H", "quadrupole_coupling_size_MHz": 0.192, "highest_NQR_line_MHz": 0.144}, "H5": {"Vzz_1e21_V_per_m2": 2.6, "asymmetry": 0.06, "isotope": "2H", "quadrupole_coupling_size_MHz": 0.18, "highest_NQR_line_MHz": 0.138}, "H6": {"Vzz_1e21_V_per_m2": 2.68, "asymmetry": 0.01, "isotope": "2H", "quadrupole_coupling_size_MHz": 0.186, "highest_NQR_line_MHz": 0.139}, "H7": {"Vzz_1e21_V_per_m2": 2.46, "asymmetry": 0.06, "isotope": "2H", "quadrupole_coupling_size_MHz": 0.17, "highest_NQR_line_MHz": 0.13}, "H8": {"Vzz_1e21_V_per_m2": 2.85, "asymmetry": 0.0, "isotope": "2H", "quadrupole_coupling_size_MHz": 0.197, "highest_NQR_line_MHz": 0.148}, "H9": {"Vzz_1e21_V_per_m2": 2.84, "asymmetry": 0.01, "isotope": "2H", "quadrupole_coupling_size_MHz": 0.196, "highest_NQR_line_MHz": 0.148}, "H10": {"Vzz_1e21_V_per_m2": 2.58, "asymmetry": 0.06, "isotope": "2H", "quadrupole_coupling_size_MHz": 0.178, "highest_NQR_line_MHz": 0.136}, "H11": {"Vzz_1e21_V_per_m2": 2.68, "asymmetry": 0.0, "isotope": "2H", "quadrupole_coupling_size_MHz": 0.185, "highest_NQR_line_MHz": 0.139}, "H12": {"Vzz_1e21_V_per_m2": 2.71, "asymmetry": 0.01, "isotope": "2H", "quadrupole_coupling_size_MHz": 0.187, "highest_NQR_line_MHz": 0.141}, "H13": {"Vzz_1e21_V_per_m2": 2.79, "asymmetry": 0.01, "isotope": "2H", "quadrupole_coupling_size_MHz": 0.193, "highest_NQR_line_MHz": 0.145}, "H14": {"Vzz_1e21_V_per_m2": 2.71, "asymmetry": 0.01, "isotope": "2H", "quadrupole_coupling_size_MHz": 0.187, "highest_NQR_line_MHz": 0.141}, "H15": {"Vzz_1e21_V_per_m2": 2.81, "asymmetry": 0.01, "isotope": "2H", "quadrupole_coupling_size_MHz": 0.194, "highest_NQR_line_MHz": 0.146}, "H16": {"Vzz_1e21_V_per_m2": 2.64, "asymmetry": 0.01, "isotope": "2H", "quadrupole_coupling_size_MHz": 0.182, "highest_NQR_line_MHz": 0.137}, "H17": {"Vzz_1e21_V_per_m2": 3.59, "asymmetry": 0.17, "isotope": "2H", "quadrupole_coupling_size_MHz": 0.248, "highest_NQR_line_MHz": 0.196}, "P1": {"Vzz_1e21_V_per_m2": -0.67, "asymmetry": 0.57}, "P2": {"Vzz_1e21_V_per_m2": 0.57, "asymmetry": 0.7}, "O1": {"Vzz_1e21_V_per_m2": 8.13, "asymmetry": 0.11, "isotope": "17O", "quadrupole_coupling_size_MHz": 5.03, "highest_NQR_line_MHz": 1.51}, "O2": {"Vzz_1e21_V_per_m2": 8.17, "asymmetry": 0.1, "isotope": "17O", "quadrupole_coupling_size_MHz": 5.06, "highest_NQR_line_MHz": 1.51}, "N": {"Vzz_1e21_V_per_m2": -11.4, "asymmetry": 0.23, "Vzz_axis": "at 70° to the line to its nearest atom, an H", "isotope": "14N", "quadrupole_coupling_size_MHz": 5.64, "highest_NQR_line_MHz": 4.55}}}, "structure": {"cell": {"a": 5.252, "b": 8.87, "c": 10.205, "alpha": 76.9, "beta": 89.85, "gamma": 87.19}, "sites": [["C", "2i", 0.1942, 0.4554, 0.1373], ["C", "2i", 0.2082, 0.2512, 0.3977], ["C", "2i", 0.2072, 0.5813, 0.3722], ["C", "2i", 0.2245, 0.1892, 0.8601], ["C", "2i", 0.2299, 0.0738, 0.6169], ["C", "2i", 0.2292, 0.8644, 0.8717], ["H", "2i", 0.0014, 0.2722, 0.4025], ["H", "2i", -0.0007, 0.5829, 0.3695], ["H", "2i", 0.013, 0.5403, 0.853], ["H", "2i", 0.0175, 0.1879, 0.8526], ["H", "2i", 0.0222, 0.0835, 0.6276], ["H", "2i", 0.0219, 0.881, 0.8627], ["H", "2i", 0.244, 0.1587, 0.3426], ["H", "2i", 0.2549, 0.3602, 0.0911], ["H", "2i", 0.2539, 0.5638, 0.0735], ["H", "2i", 0.2742, 0.9691, 0.5776], ["H", "2i", 0.2725, 0.5627, 0.4765], ["H", "2i", 0.2717, 0.6921, 0.3148], ["H", "2i", 0.2802, 0.1622, 0.9661], ["H", "2i", 0.2885, 0.3029, 0.8093], ["H", "2i", 0.2837, 0.8409, 0.9778], ["H", "2i", 0.2937, 0.7685, 0.8269], ["H", "2i", 0.4882, 0.7908, 0.4729], ["P", "2i", 0.3382, 0.428, 0.3011], ["P", "2i", 0.3653, 0.0407, 0.7855], ["O", "2i", 0.3483, 0.963, 0.2137], ["O", "2i", 0.3753, 0.5834, 0.7002], ["N", "2i", 0.3187, 0.2158, 0.5328]], "relaxed_in": "r²SCAN+rVV10", "starting_structure": "a calculated one from the Materials Project"}, "ground_state": {"method": "r²SCAN+rVV10", "program": "dft", "energy_above_hull_meV_per_atom": 69, "magnetic_order": "none"}, "notes_on_the_results": {"notes": ["By Löwdin's projections, N's p orbital along the axis of Vzz holds 1.75 electrons, and the two across it 1.17 each on average. These counts move charge from anions to cations, so they compare only between sites with like neighbours, and to about 0.03 electron. In our tests such counts followed large changes of a gradient, but not always those of about 10%.", "Where the asymmetry is near 1, Vzz's sign and axis say little."]}, "run_times": {"this_property": ["r²SCAN+rVV10 single point with electric field gradients (56 atoms, 96 k-points): 25 s on 16 vCPUs (AMD EPYC).", "r²SCAN+rVV10 single point (56 atoms, 96 k-points): 31 s on 16 vCPUs (AMD EPYC).", "Together these used 15 vCPU-minutes."]}}